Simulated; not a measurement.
{"formula": "Ni3RhSi4", "space_group": "Pm", "property": "orbital make-up of the electronic states", "method": {"name": "r²SCAN, with Löwdin's projections of the states", "program": "our DFT code", "known_error": "In our tests on 61 crystals, our DFT code and VASP agreed within 0.05 eV on a centre and 1 point on a share nine times in ten, but another choice of orbitals often changes a share by 10 to 60% of itself, and typically moves a centre by 0.1 eV, or by 0.3 for an early metal's d and 0.7 for a metal's p."}, "notes": ["Our DFT code projects the states on free atoms' orbitals, made orthogonal by Löwdin's method, and our own script averages over energy, so counts and shares are approximate.", "A shell's centre is the mean energy of the middle 80% of its filled states, over all its element's atoms, and its marks are the means around their 10% and 90% points. Its count includes its share of the bonds, so a formally empty shell has one too.", "Energies are from the Fermi level, and states are counted down to −12 eV, or −17 for Si 3p. A shell may have gaps between its marks, so its centre is a mean and needn't be a level. Weight in a distant band can pull a mark far out, and the centre too.", "Densities of states are of both spins, and are converged to about 5%, except beside narrow peaks and in dips. Those at the Fermi level are averaged over about 0.1 eV, so beside a steep edge they take in its tail.", "The rest of the states lies in shells that aren't named, such as most elements' outer s, or in no orbital, as between the atoms. Most metals' empty p shells aren't projected on, so their neighbours' counts and shares take in part of that weight."], "values": {"filled_shells": {"Ni 3d": {"electrons_per_atom": 8.9, "centre_eV": -2.87, "lower_mark_eV": -4.6, "upper_mark_eV": -1.6}, "Rh 4d": {"electrons_per_atom": 8.4, "centre_eV": -3.75, "lower_mark_eV": -6.5, "upper_mark_eV": -1.4}, "Si 3p": {"electrons_per_atom": 2.8, "centre_eV": -4.58, "lower_mark_eV": -8.9, "upper_mark_eV": -1.4}}, "states_at_the_fermi_level_per_eV_per_atom": 0.24, "mean_states_per_eV_per_atom_in_ranges_from_the_fermi_level": {"−1.5 to 0 eV": 0.39, "−0.3 to 0 eV": 0.25, "0 to 0.3 eV": 0.25, "0 to 1.5 eV": 0.3}, "shares_at_the_fermi_level_percent": {"Ni 3d": 40, "Si 3p": 34, "Rh 4d": 13, "the rest": 14}, "states_at_the_fermi_level_per_eV_per_atom_of_its_element": {"Ni 3d": 0.26, "Rh 4d": 0.25, "Si 3p": 0.16}}, "structure": {"cell": {"a": 5.256, "b": 3.264, "c": 5.807, "beta": 90.01}, "sites": [["Ni", "1a", 0, 0, 0], ["Ni", "1a", 0.496, 0, 0.8914], ["Ni", "1b", 0.5089, 0.5, 0.5105], ["Rh", "1b", 0.0081, 0.5, 0.387], ["Si", "1a", 0.3282, 0, 0.2699], ["Si", "1a", 0.8186, 0, 0.6328], ["Si", "1b", 0.1859, 0.5, 0.7775], ["Si", "1b", 0.6817, 0.5, 0.1158]], "relaxed_in": "r²SCAN", "starting_structure": "a calculated one, made by putting other elements into a structure from the Materials Project or the Crystallography Open Database and relaxing it with the learned potential PET-OMat"}, "ground_state": {"method": "r²SCAN", "program": "our DFT code", "energy_above_hull_meV_per_atom": 4, "magnetic_order": "none"}, "notes_on_the_results": {"notes": ["Within 1.5 eV of the Fermi level the density of states, per eV and atom and averaged over about 0.1 eV, is highest (0.84) at the lower end of that range. Within 1.5 eV of the Fermi level it is lowest (0.24) at −0.05 eV."]}, "run_times": {"this_property": ["Our DFT code, r²SCAN single point with density of states (8 atoms, 462 k-points, 3,120-point k-mesh for the density of states): 48 s on 16 vCPUs (AMD EPYC)."]}}